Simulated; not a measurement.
{"formula": "Ge2BrCl3", "space_group": "C2/m", "property": "effective masses", "method": {"name": "r²SCAN+rVV10 without spin–orbit coupling or phonons, as the bare bands' conductivity masses, averaged over each edge's carriers at 300 K", "program": "The DFT code and BoltzTraP2 26.3.1", "known_error": "In our tests against HSE06 with spin–orbit coupling, r²SCAN's mean masses were 8% off for the electrons of 12 semiconductors and 13% off for the holes of nine, which were mostly too light."}, "notes": ["A carrier's mass is the harmonic mean over directions.", "The distance to the next band is the least at one k-point, among the states within 0.1 eV of the edge.", "Coordinates of k are in the reciprocal axes of the conventional cell.", "The remaining notes are on the crystal's structure and ground state.", "The gap of a halide in r²SCAN+rVV10 is typically 25 to 35% too narrow, by our tests."], "values": {"electron_mass_mₑ": 0.54, "electron_masses_by_direction_mₑ": {"along b": 0.32, "at 9° from [101]": 0.54, "at 13° from [10−1]": 2.0}, "electron_density_of_states_mass_mₑ": 0.67, "effective_density_of_conduction_states_at_300_K_per_cm3": 1.4e+19, "conduction_bottom_at": "zone-boundary point k = (1, 0, 0)", "distance_to_the_next_conduction_band_eV": 0.39, "hole_mass_mₑ": 2.2, "hole_masses_by_direction_mₑ": {"at 13° from the normal to the bc plane": 1.1, "along b": 4.0, "at 13° from c": 5.0}, "hole_density_of_states_mass_mₑ": 2.9, "effective_density_of_valence_states_at_300_K_per_cm3": 1.3e+20, "valence_top_at": "zone-boundary point k = (1, 0, 0)", "distance_to_the_next_valence_band_eV": 0.09}, "structure": {"cell": {"a": 17.23, "b": 3.848, "c": 12.162, "beta": 122.25}, "sites": [["Ge", "4i", 0.1366, 0, 0.3753], ["Ge", "4i", 0.365, 0, 0.1232], ["Br", "4i", 0.0826, 0, 0.6986], ["Cl", "4i", 0.2175, 0, 0.088], ["Cl", "4i", 0.2855, 0, 0.4141], ["Cl", "4i", 0.4103, 0, 0.7854]], "relaxed_in": "r²SCAN+rVV10", "starting_structure": "a calculated one from the Alexandria database"}, "ground_state": {"method": "r²SCAN+rVV10", "program": "dft", "energy_above_hull_meV_per_atom": 50, "magnetic_order": "none"}, "notes_on_the_results": {"notes": ["The remaining notes are on the crystal's structure and ground state.", "Another structure of this formula, one from our own calculations in space group Pmn2_1, lies 34 meV per atom below the crystal."]}, "run_times": {"this_property": ["r²SCAN+rVV10 single point with band energies, 5 runs (12 atoms, 36 k-points): from 9 s (bands at 60 k-points) to 36 s (bands at 320 k-points) on 16 vCPUs (Intel Xeon), summing to 87 s.", "BoltzTraP2, band interpolation and Boltzmann transport (12 atoms, 6 bands, 480 irreducible k-points): 5 s on 4 vCPUs (AMD EPYC).", "Together these used 24 vCPU-minutes."]}}